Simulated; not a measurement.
{"formula": "Er2Cr2C3", "space_group": "C2/m", "property": "electric field gradients and quadrupole couplings", "method": {"name": "r²SCAN", "program": "our DFT code", "known_error": "In our tests on 74 crystals, none a known magnet or with a U, 83 quadrupole couplings lay typically 10% from the measured ones, but small ones can be far off, and in four salts with nearly degenerate d orbitals Fe's Mössbauer splittings were mostly 1.6 to 3 times too large."}, "notes": ["The gradients are for atoms at rest. Vzz is the tensor's principal value of largest size. A coupling is the size of eQVzz/h, for the isotope's tabulated quadrupole moment Q (Stone, IAEA, INDC(NDS)-0833, 2021). A site's number counts its element's sites in the structure's order.", "The gradients are those of the magnetic state, whose order, uneven filling of the orbitals or slight distortion can give a site a gradient or an asymmetry that the structure's symmetry forbids. Where it makes a site's atoms differ, the largest is given. An NQR line leaves out the hyperfine field of that order, which would split it.", "In our tests on five metals of lanthanides with 4f in the core, each relaxed in both codes, our DFT code's and VASP's gradients at atoms other than the lanthanide and Pt differed by up to a quarter, and small ones and their asymmetries by more.", "Any hyperfine field from the 4f moments of Er is left out.", "The remaining notes are on the crystal's structure and ground state.", "Er is calculated as trivalent, with its 4f electrons held in the core, so their moment and levels are left out. Its PAW file is pslibrary's, regenerated with an added f projector that was set by agreement with VASP.", "r²SCAN can give a metal moments that are too large, or that the real one lacks, and can choose the wrong order."], "caution": "Some of these results are doubtful; see the notes after them.", "structure": {"cell": {"a": 10.386, "b": 3.353, "c": 5.48, "beta": 106.03}, "sites": [["Er", "4i", 0.393, 0, 0.6834], ["Cr", "4i", 0.1555, 0, 0.8871], ["C", "2a", 0, 0, 0], ["C", "4i", 0.2845, 0, 0.232]], "relaxed_in": "r²SCAN", "starting_structure": "a calculated one from the Materials Project"}, "values": {"sites": {"Er": {"Vzz_1e21_V_per_m2": null}, "Cr": {"Vzz_1e21_V_per_m2": 1.48, "asymmetry": 0.39, "Vzz_axis": "at 54° to its shortest bond (to C)", "isotope": "53Cr", "quadrupole_coupling_size_MHz": 5.37, "highest_NQR_line_MHz": 2.75}, "C1": {"Vzz_1e21_V_per_m2": -1.57, "asymmetry": 0.96}, "C2": {"Vzz_1e21_V_per_m2": 1.26, "asymmetry": 0.61}}}, "ground_state": {"method": "r²SCAN", "program": "our DFT code", "energy_above_hull_meV_per_atom": 0, "magnetic_order_without_4f_moments": "antiferromagnetic"}, "notes_on_the_results": {"notes": ["In 10²¹ V/m², Vzz comes out as −16.9 (asymmetry 0.63) at Er. That isn't given as a value, since the 4f electrons are frozen as a round shell, which leaves out their own gradient.", "By Löwdin's projections, Cr's d orbitals hold 5.01 electrons, and dxy + dx²−y² − (dxz + dyz)/2 − dz² is +0.02, with z along the axis of Vzz. These counts move charge from anions to cations, so they compare only between sites with like neighbours, and to about 0.03 electron. A positive imbalance makes Vzz more positive, but uneven p orbitals, which aren't counted, often outweigh it.", "At C1 and C2, a coarser mesh of k-points may change the gradient by up to a quarter, or by 0.04 × 10²¹ V/m² where it is small.", "Where the asymmetry is near 1, Vzz's sign and axis say little."]}, "run_times": {"this_property": ["Our DFT code, r²SCAN single point with electric field gradients, 2 runs (14 atoms, spin-polarised): 58 s (486 k-points) and 2.1 min (1,056 k-points) on 16 vCPUs (AMD EPYC).", "Our DFT code, r²SCAN single point (14 atoms, 486 k-points, spin-polarised): 56 s on 16 vCPUs (AMD EPYC).", "Together these used 64 vCPU-minutes."]}}